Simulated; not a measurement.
{"formula": "Ge2TeSe", "space_group": "R3m", "property": "point defect", "of": {"defect": "N on Te's site"}, "method": {"name": "HSE06 supercell at one k-point, with the atoms held where r²SCAN+rVV10 left them after a search in PBEsol, and corrected for its size", "program": "VASP 6.6.1, with our DFT code for the band gap and the permittivities, and pydefect 0.10.1 for the correction", "known_error": "Only two deep acceptors' levels were checked, which were 0.06 and 0.13 eV deeper than measured."}, "notes": ["Charges from +1 to −1 were calculated, in a supercell of 48 atoms whose images lie 11.4 Å apart. There, at one mean-value k-point, away from Γ, VASP relaxed eight defect structures with PBEsol, and then, with r²SCAN+rVV10, the best at each charge that the defect held. A relaxation stops, often at its first step in the second functional, once it is predicted to gain under 4 meV more in the first or 8 meV in the second, and that gain is counted. One that runs out of steps may have up to 50 meV left. The size correction (after Kumagai and Oba) uses a static permittivity of 16 to 26 by axis.", "Only the nearest neighbours are listed, so longer bonds may be left out.", "A shallow level's depth isn't the hybrid's own, since the model takes its mass and permittivity from the study in r²SCAN.", "The remaining notes are on the crystal's structure and ground state.", "With spin–orbit coupling a gap in r²SCAN+rVV10 is usually too narrow, so it needn't be nearer the real one than the gap without."], "caution": "Some of these results are doubtful; see the notes after them.", "values": {"host_band_gap_eV": 0.45, "stable_charges": [0, -1], "transition_levels": [{"charges": "0/-1", "above_valence_band_eV": 0.01, "below_conduction_band_eV": 0.44, "kind": "shallow acceptor"}]}, "structure": {"cell": {"a": 3.941, "c": 23.933}, "sites": [["Ge", "3a", 0, 0, 0], ["Ge", "3a", 0, 0, 0.17], ["Te", "3a", 0, 0, 0.5681], ["Se", "3a", 0, 0, 0.3864]], "relaxed_in": "r²SCAN+rVV10", "starting_structure": "a calculated one from the Alexandria database"}, "ground_state": {"method": "r²SCAN+rVV10", "program": "our DFT code", "energy_above_hull_meV_per_atom": 85, "magnetic_order": "none"}, "notes_on_the_results": {"notes": ["VASP then ran HSE06 on two of the defect's structures and on the perfect cell, with the atoms held. Those are the states that were stable in r²SCAN or might become so, and the hybrid hasn't tested any other charge. The valence-band top is the perfect cell's highest level, moved by r²SCAN's step from its k-point to the true top, and the gap of 0.5 eV is HSE06's by our DFT code. These values leave out spin–orbit coupling, which narrows the ground state's gap by 0.14 eV.", "As the Fermi level rises through the gap, the defect's charge goes from 0 to −1. (0/−1) is shallow: no deeper state of its hole was found, and a hydrogen-like model with a calculated band mass of 0.4 free-electron masses binds it by roughly 0.011 eV. No positive state was found to be stable in the gap.", "Counting from the valence-band top, the study from r²SCAN+rVV10's energies, in the same gap, has (0/−1) shallow, about 0.011 eV from the valence-band top by a hydrogen-like model.", "At a charge of −1, it has 3 Ge at 1.95 Å, where Te had 6 Ge at 2.75 to 3.28 Å (of which 3 Ge are now 3.84 to 4.05 Å away), and lies 0.9 Å off the site.", "In HSE06 some of the charge is in a band at a charge of 0, so that state is left out.", "These further numbers aren't settled. A state at a charge of 0 isn't counted, since some of the charge is in a band. If it is counted, then by HSE06's own states, at 0 and −1, (0/−1) lies 0.24 eV inside the valence band. The energy of so spread a hole depends on the cell. At its one k-point, the perfect crystal's highest filled level lies 0.42 eV below the valence-band top, and the hole gains up to 0.10 eV by exchange with itself.", "The remaining notes are on the crystal's structure and ground state.", "Another structure of this formula, one from the Materials Project in space group R-3m, whose strongest bonds, judged by their lengths, form a three-dimensional network, lies 11 meV per atom below the crystal.", "In r²SCAN+rVV10, a gap as narrow as this crystal's is often half the real one, or less."]}, "run_times": {"this_property": ["Our DFT code, r²SCAN single point, 2 runs (4 atoms): 5 s (100 k-points) and 7 s (432 k-points) on 4 vCPUs (AMD EPYC).", "Our DFT code, r²SCAN single point with band energies, 6 runs (4 atoms, 256 k-points): from 6 s (bands at 23 k-points) to 10 s (bands at 152 k-points) on 4 vCPUs (AMD EPYC), summing to 45 s.", "Our DFT code, HSE06 single point with band energies (4 atoms, 196 k-points, bands at 6 k-points): 80 s on 16 vCPUs (AMD EPYC).", "Our DFT code, r²SCAN DFPT Γ-point phonons, permittivity and Born charges with their ground state (4 atoms, 256 k-points, 864-point k-mesh for the density and further k-points of its own for the field's response): 37 s on 16 vCPUs (AMD EPYC).", "pydefect, finite-size charge corrections, 8 runs: 2 to 3 s each on 4 vCPUs (AMD EPYC), summing to 21 s.", "Its runs, timed or not, include those on the perfect crystal, and the semilocal search for the defect's structures."]}}